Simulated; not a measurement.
{"formula": "Sc3Os2Al", "space_group": "P4/mmm", "property": "relaxed structure and formation energy", "method": {"name": "r²SCAN", "program": "our DFT code", "known_error": "On alloys and other crystals with few anions or none in our tests, it missed measured formation enthalpies by 0.05 eV per atom and volumes by 1.5% on average. Its competing phases and elements may have used any of our builds. Put on one zero, their energies agreed within 0.13 meV per atom in nine of ten, but about one magnetic run in fifty ended in another state."}, "notes": ["A learned potential took the relaxation's first steps, and DFT finished it. No distortion of lower symmetry was looked for, except any that an order of spins or orbitals brings, so the crystal may be unstable against one.", "The values with spin–orbit coupling rest on a further run, with no atom moved. All the others leave it out. In our tests on six compounds, our DFT code and VASP differed by 0.01 eV per atom on average in the coupling's effect on the formation energy.", "The hull is built from a list of measured and predicted phases of these elements, in the same method. Most of those were relaxed by a learned potential and then loosely by DFT, which in a few left the potential's cell as it was.", "In our tests the cohesive energies of 22 transition metals missed by 0.4 eV per atom on average, and a compound carries its elements' errors in proportion.", "The states at the Fermi level are averaged over about 0.1 eV.", "A label such as Sc1 counts that element's sites, in the structure's order.", "The formation energy is relative to hcp Sc (ferromagnetic in r²SCAN, unlike the real metal; the moments lower that metal by about 40 meV per Sc atom), hcp Os and fcc Al.", "Our list of phases has no other structure of this formula, so none was compared."], "values": {"formation_energy_eV_per_atom": -0.508, "energy_above_hull_meV_per_atom": 30, "cohesive_energy_eV_per_atom": 5.83, "band_gap_eV": 0.0, "states_at_fermi_level_per_eV_per_atom": 0.45, "unenhanced_sommerfeld_coefficient_mJ_per_K2_per_mol_of_atoms": 1.05, "density_g_per_cm3": 8.6, "volume_Å3_per_atom": 17.45, "magnetic_order": "none", "formation_energy_with_spin_orbit_eV_per_atom": -0.495, "band_gap_with_spin_orbit_eV": 0.0, "states_at_fermi_level_with_spin_orbit_per_eV_per_atom": 0.5, "dimensions_of_bonding": 3, "is_polar": false, "nearest_neighbours_Å": {"Sc–Os": 2.72, "Sc–Al": 2.94}, "neighbours": {"Sc1": "8 Os at 2.83 Å and 6 Sc (2 at 3.04 and 4 at 3.29 Å)", "Sc2": "4 Os at 2.72 Å, 4 Al at 2.94 Å and 6 Sc (1 at 3.04, 4 at 3.29 and 1 at 3.61 Å)", "Os": "8 Sc (4 at 2.72 and 4 at 2.83 Å), 1 Al at 3.22 Å and 5 Os (1 at 3.24 and 4 at 3.29 Å)", "Al": "8 Sc at 2.94 Å, 2 Os at 3.22 Å and 4 Al at 3.29 Å"}, "lowest_mixture_of_other_formulas": [{"formula": "Sc2Os", "space_group": "I4/mmm", "share_of_atoms": 0.5, "formation_energy_eV_per_atom": -0.437, "structure_is_from": "OQMD"}, {"formula": "Sc6Os5Al7", "space_group": "P6_3/mcm", "share_of_atoms": 0.429, "formation_energy_eV_per_atom": -0.675, "structure_is_by_analogy": true}, {"formula": "ScOs2", "space_group": "P6_3/mmc", "share_of_atoms": 0.071, "formation_energy_eV_per_atom": -0.421, "structure_is_from": "the Materials Project"}], "energy_above_that_mixture_meV_per_atom": 30}, "structure": {"cell": {"a": 3.287, "c": 9.69}, "sites": [["Sc", "1a", 0, 0, 0], ["Sc", "2g", 0, 0, 0.3137], ["Os", "2h", 0.5, 0.5, 0.1672], ["Al", "1d", 0.5, 0.5, 0.5]], "relaxed_in": "r²SCAN", "before_relaxation": {"source": "a calculated one, made by putting other elements into a structure from the Materials Project or the Crystallography Open Database and relaxing it with the learned potential PET-OMat", "space_group": "P4/mmm", "cell": {"a": 3.297, "c": 9.775}, "sites": [["Sc", "1a", 0, 0, 0], ["Sc", "2g", 0, 0, 0.3142], ["Os", "2h", 0.5, 0.5, 0.1682], ["Al", "1d", 0.5, 0.5, 0.5]]}}, "notes_on_the_results": {"notes": ["The relaxed crystal is itself among the listed phases, one from Alexandria.", "No lower state came from starting with parallel spins."]}, "run_times": {"relaxation_and_ground_state": ["Our DFT code, r²SCAN single point, 5 runs (6 atoms): from 4 s (100 k-points, spin-polarised) to 7 s (864 k-points) on 4 vCPUs (AMD EPYC), summing to 27 s.", "Our DFT code, r²SCAN relaxation (6 atoms, 384 k-points, 5 steps): 9 s on 4 vCPUs (AMD EPYC).", "Our DFT code, r²SCAN relaxation (6 atoms, 864 k-points, 4 steps): 7 s on 16 vCPUs (Intel Xeon).", "Our DFT code, r²SCAN single point with band energies (6 atoms, 432 k-points, bands at 205 k-points): 9 s on 4 vCPUs (AMD EPYC).", "Our DFT code, r²SCAN single point with density of states (6 atoms, 243 k-points, 1,944-point k-mesh for the density of states): 6 s on 4 vCPUs (AMD EPYC).", "Our DFT code, r²SCAN+SOC single point with density of states (6 atoms, 243 k-points, 1,944-point k-mesh for the density of states): 7 s on 16 vCPUs (AMD EPYC).", "Together these used 7.1 vCPU-minutes."]}}